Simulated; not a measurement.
{"formula": "Ca6AgGa", "space_group": "I4/mmm", "property": "Bader charges", "method": {"name": "r²SCAN, with Bader's analysis of the density", "program": "our DFT code", "known_error": "In our tests on over 100 crystals, our DFT code's and VASP's mean charges of an element differed by 0.01 e in the median, and by about 0.3 e at most, in perchlorates, where our DFT code's match a calculation with all the electrons."}, "notes": ["Sites are numbered by element in the order of the structure's list, and are given only where an element's atoms differ by 0.05 e or more.", "A Bader charge is not an oxidation state: in a salt it's usually smaller, and in an alloy it also counts how the atoms share the space.", "Our own script averages the atoms' charges, and gives any maximum of the density on a bond between two like atoms of a non-metal or metalloid to those atoms.", "Electrons between the atoms, as in an electride, count as an atom's unless the density has a maximum there."], "structure": {"cell": {"a": 5.317, "c": 18.976}, "sites": [["Ca", "4e", 0, 0, 0.2512], ["Ca", "8g", 0, 0.5, 0.0918], ["Ag", "2a", 0, 0, 0], ["Ga", "2b", 0, 0, 0.5]], "relaxed_in": "r²SCAN", "starting_structure": "a calculated one from the Alexandria database"}, "values": {"mean_charges_e": {"Ca": 0.69, "Ag": -1.97, "Ga": -2.19}, "charges_of_unlike_sites_e": {"Ca1": -0.3, "Ca2": 1.19}, "mean_basin_volumes_Å3": {"Ca": 28.9, "Ag": 46.4, "Ga": 48.7}}, "ground_state": {"method": "r²SCAN", "program": "our DFT code", "energy_above_hull_meV_per_atom": 51, "magnetic_order": "none"}, "run_times": {"this_property": ["Our DFT code, r²SCAN single point with Bader charges (8 atoms, 392 k-points): 20 s on 4 vCPUs (AMD EPYC)."]}}